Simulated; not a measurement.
{"reaction": "GaF3(NMe3) → GaF3 + NMe3", "what": "Loss of NMe3 from trifluoro(trimethylamine)gallium as a neutral molecule, in the gas", "ligands": {"NMe3": "trimethylamine"}, "about": "Each species is calculated as one uncharged molecule in vacuum, in its lowest form found, whatever its form in a real solid, liquid or vapour. Molecules are chosen to fill series, and some have never been made.", "series": ["Loss of NMe3 from MF3(NMe3) as a neutral molecule, in the gas", "Loss of L from GaF3L as a neutral molecule, in the gas", "Loss of NMe3 from Ga(NMe3)Z3 as a neutral molecule, in the gas"], "method": {"program": "The DFT code, in Gaussian basis sets, with all electrons and scalar relativity (X2C).", "structures": "Shapes, conformers and spins were searched with the learned potential OrbMol-v2. The lowest few of each spin were then relaxed in PBE0-D3(BJ), which also gave the harmonic vibrations. That used x2c-TZVPPall on C and H, and the energies' basis on other atoms.", "energies": "Single points on those structures, each with a search for lower electronic states, in x2c-TZVPPall (quadruple zeta from K on) with added diffuse functions, and with no counterpoise correction. Open shells are unrestricted, and so is a singlet where that lowers it. Each species has the spin that is lowest in ωB97M-V, which is the main method. ωB97M(2) is a double hybrid.", "CCSD(T)": "On restricted Hartree–Fock orbitals, in x2c-TZVPPall, plus MP2's change on going to x2c-QZVPPall with added diffuse functions. Hf to Hg instead have cc-pwCVTZ-PP and cc-pwCVQZ-PP, with core potentials. The valence is correlated, with any shells just under it, and the rest is frozen. It isn't extrapolated to a complete basis.", "thermal_terms": "An ideal gas at 1 bar, of rigid rotors with PBE0-D3(BJ)'s unscaled harmonic vibrations. The entropy of modes under about 100 cm⁻¹ is damped by Grimme's formula. Only one conformer counts, so entropies and free energies of floppy molecules are rough. All the methods share these terms, and the spin–orbit shift.", "charges_and_bond_orders": "Intrinsic charges and spin populations come from the DFT code's own form of intrinsic atomic orbitals, and bond orders are Wiberg–Mayer indices in similar orbitals.", "spin_orbit_coupling": "Only degenerate radicals' first-order lowering is counted, from their PBE0 orbitals, or for a free atom from the DFT code's built-in PBE atom."}, "check_against_measurements": "On 25 measured binding enthalpies of neutral ligands (mostly CO on transition metals, and amines and ethers on group 13), ωB97M-V is off by a mean of 13 kJ/mol (12%), and misses the marks that were set beforehand. Its changes between like molecules are 52% off, and 23 of the 27 clear ones have the right sign. The other methods' mean errors are PBE0-D3(BJ) 14% (a miss), r²SCAN-D4 17% (a miss), ωB97M(2) 27% (a miss), CCSD(T) 9.9% on 18. CCSD(T)'s leaves out 2 cases with a free Cu atom or opposed spins, withheld by a rule made after this check showed that such values can be far off.", "check_of_the_search": "Of 139 random reactions that were searched again, with 2.5 times the effort and other random starts, 0 of 263 species and 2 of 32 saddles came out over 4 kJ/mol lower. The largest fall in a barrier was 41 kJ/mol (13%). The reaction enthalpies moved by a mean of 0.1 kJ/mol (0.04%). That leaves out 1 whose repeat hadn't ended.", "products_less_reactants": {"enthalpy_at_298_K_kJ_per_mol": {"ωB97M-V": 181.4, "PBE0-D3(BJ)": 175.1, "r²SCAN-D4": 183.1, "ωB97M(2)": 184.5, "CCSD(T)": 189.7}, "agreement": "The 5 values agree on its sign. They span 15 kJ/mol, or 8% of ωB97M-V's.", "its_parts_kJ_per_mol": {"ωB97M-V electronic energy": 191.0, "spin–orbit shift": 0.0, "PBE0-D3(BJ) zero-point energy": -9.7, "heating to 298 K": 0.1}, "PBE0-D3(BJ)_entropy_at_298_K_J_per_mol_K": 163, "ωB97M-V_Gibbs_energy_at_1_bar_kJ_per_mol": {"298 K": 133, "500 K": 99, "700 K": 65}, "D3(BJ)_dispersion's_part_of_PBE0's_value_kJ_per_mol": 14.3}, "the_broken_bond_in_PBE0-D3(BJ)": {"ligand": "NMe3", "distances_Å": {"Ga–N": 2.03}, "bond_order": 0.44, "relaxed_force_constant_N_per_m": 151, "ligand's_intrinsic_charge_e": 0.33, "ligand's_Bader_charge_e": 0.19, "electronic_energy_to_part_the_unrelaxed_fragments_kJ_per_mol": 223, "their_relaxation_afterwards_kJ_per_mol": {"the rest": -33, "the ligand": -6}}, "ceilings_on_the_rate": {"method": "A rough ceiling, as no path was searched: the equilibrium constant, times the rate at which the two products would rejoin if every collision of hard spheres 5 Å across did so, and at most kT/h. A barrier to rejoining, a change of spin or the need to line up makes the real rate lower, perhaps by powers of ten. It's the forward rate alone, in the high-pressure limit, so a small molecule at a reactor's pressure can be far slower, and a surface far faster. The rates aren't checked against measurements, and an error of 10 kJ/mol changes one 8-fold at 300 °C. The methods share their entropies, whose error can be tenfold too, and isn't in the spread.", "200 °C": {"log10_of_the_rate_per_s": {"ωB97M-V": -1.6, "PBE0-D3(BJ)": -0.9, "r²SCAN-D4": -1.8, "ωB97M(2)": -2.0, "CCSD(T)": -2.5}, "spread_across_methods_in_powers_of_ten": 1.6, "in_ωB97M-V": {"set_by": "the products' parting", "ΔH_kJ_per_mol": 179, "log10_of_the_prefactor_of_exp(−ΔH/RT)_per_s": 18.1}}, "300 °C": {"log10_of_the_rate_per_s": {"ωB97M-V": 1.9, "PBE0-D3(BJ)": 2.4, "r²SCAN-D4": 1.7, "ωB97M(2)": 1.6, "CCSD(T)": 1.1}, "spread_across_methods_in_powers_of_ten": 1.3, "in_ωB97M-V": {"set_by": "the products' parting", "ΔH_kJ_per_mol": 177, "log10_of_the_prefactor_of_exp(−ΔH/RT)_per_s": 18.0}}, "400 °C": {"log10_of_the_rate_per_s": {"ωB97M-V": 4.3, "PBE0-D3(BJ)": 4.8, "r²SCAN-D4": 4.2, "ωB97M(2)": 4.0, "CCSD(T)": 3.6}, "spread_across_methods_in_powers_of_ten": 1.1, "in_ωB97M-V": {"set_by": "the products' parting", "ΔH_kJ_per_mol": 176, "log10_of_the_prefactor_of_exp(−ΔH/RT)_per_s": 17.9}}}, "species": [{"species": "GaF3(NMe3)", "name": "trifluoro(trimethylamine)gallium", "formula": "C3H9F3GaN", "spin": "singlet", "starts_relaxed": {"by the learned potential": 32, "by DFT, until clearly higher": 1}, "in_PBE0-D3(BJ)": {"bonds_to_the_centre": [{"ligand": "F", "count": 3, "distances_Å": {"Ga–F": 1.754}, "bond_order": 0.65, "relaxed_force_constant_N_per_m": 382, "ligand's_intrinsic_charge_e": -0.59}, {"ligand": "NMe3", "count": 1, "distances_Å": {"Ga–N": 2.03}, "bond_order": 0.44, "relaxed_force_constant_N_per_m": 151, "ligand's_intrinsic_charge_e": 0.33}], "angles_degrees": {"F–Ga–F": [116], "F–Ga–N": [102]}, "centre's_charge_e": {"intrinsic": 1.43, "Bader": 2.04}, "dipole_moment_D": 6.69, "highest_filled_level_eV": -9.33, "orbital_gap_eV": 8.72, "zero_point_energy_kJ_per_mol": 342.2, "entropy_at_298_K_J_per_mol_K": 417, "strongest_harmonic_infrared_bands_[cm⁻¹,km/mol]": [[201, 54], [257, 47], [683, 203], [1040, 46], [3045, 70]], "atoms_Å": "Ga 0.000 0.000 0.000; F -0.920 1.457 0.327; F -0.398 -1.398 0.982; F 0.358 -0.319 -1.687; C 2.740 -0.637 0.516; N 1.831 0.502 0.719; C 1.703 0.807 2.152; C 2.315 1.681 -0.015; H 3.737 -0.394 0.896; H 2.798 -0.864 -0.547; H 2.348 -1.505 1.045; H 1.005 1.633 2.281; H 2.678 1.080 2.566; H 1.317 -0.070 2.671; H 3.303 1.973 0.353; H 1.614 2.502 0.126; H 2.376 1.442 -1.076"}}, {"species": "GaF3", "name": "gallium trifluoride", "formula": "F3Ga", "spin": "singlet", "starts_relaxed": {"by the learned potential": 16, "by DFT, until clearly higher": 3}, "in_PBE0-D3(BJ)": {"bonds_to_the_centre": [{"ligand": "F", "count": 3, "distances_Å": {"Ga–F": 1.715}, "bond_order": 0.74, "relaxed_force_constant_N_per_m": 473, "ligand's_intrinsic_charge_e": -0.54}], "angles_degrees": {"F–Ga–F": [120]}, "centre's_charge_e": {"intrinsic": 1.61, "Bader": 2.08}, "dipole_moment_D": 0.01, "highest_filled_level_eV": -11.87, "orbital_gap_eV": 9.35, "zero_point_energy_kJ_per_mol": 16.5, "entropy_at_298_K_J_per_mol_K": 292, "strongest_harmonic_infrared_bands_[cm⁻¹,km/mol]": [[185, 59], [200, 58], [757, 224]], "atoms_Å": "Ga 0.000 0.000 0.000; F 0.340 1.024 -1.333; F 1.216 -0.320 1.166; F -1.557 -0.701 0.165"}}, {"species": "NMe3", "name": "trimethylamine", "formula": "C3H9N", "smiles": "CN(C)C", "spin": "singlet"}], "run_times": ["search over shapes, conformers and spins, with the learned potential OrbMol-v2, 3 runs (4 to 17 atoms): 18 to 122 s each on 4 vCPUs (AMD EPYC).", "PBE0-D3(BJ) relaxations and vibrations, in the DFT code (17 atoms): 550 s on 8 vCPUs (Intel Xeon).", "single points in four functionals, with PBE0's charges and bond orders, in the DFT code (17 atoms): 94 s on 8 vCPUs (AMD EPYC).", "PBE0-D3(BJ) relaxations and vibrations, in the DFT code, 2 runs (4 to 13 atoms): 19 to 49 s each on 4 vCPUs (AMD EPYC).", "single points in four functionals, with PBE0's charges and bond orders, in the DFT code, 2 runs (4 to 13 atoms): 14 to 40 s each on 4 vCPUs (AMD EPYC).", "CCSD(T) in a triple-zeta basis, and MP2 in a quadruple-zeta one, in the DFT code (17 atoms): 324 s on 16 vCPUs (AMD EPYC).", "CCSD(T) in a triple-zeta basis, and MP2 in a quadruple-zeta one, in the DFT code, 2 runs (4 to 13 atoms): 7 to 22 s each on 8 vCPUs (AMD EPYC).", "PBE0-D3(BJ) single points of the two unrelaxed fragments, in the DFT code (4 atoms): 12 s on 4 vCPUs (AMD EPYC)."]}